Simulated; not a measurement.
{"material": "amorphous Al₅₆Si₄₄ oxynitride with 29% N", "nominal_atomic_percent": {"Al": 22.38, "N": 17.41, "O": 42.62, "Si": 17.58}, "how_its_cells_were_made": "The learned potential PET-MAD-S 1.6 cooled 6 melts of about 100 atoms (starting temperature 3600 to 4000 K) at 79 to 89 K/ps, with its pressure corrected to DFT's, to 45% of their starting temperature, and then to 300 K in a few ps. VASP, in r²SCAN+rVV10 without spin, then relaxed each glass's atoms and volume at 0 K. Springs kept the hot anions from pairing. So fast a quench leaves more disorder than a real glass has, and the composition may really crystallise or unmix.", "cell": "Number 4 of 6. One cell's values scatter about the glass's.", "atoms_in_the_cell": {"Al": 23, "N": 17, "O": 43, "Si": 17}, "structure": {"method": "A learned potential's quench, last relaxed in r²SCAN+rVV10 by our DFT code.", "cubic_cell_side_angstrom": 10.396, "positions_angstrom": {"Al": [[0.47, 0.82, 8.52], [1.51, 5.89, 3.72], [2.65, 0.8, 0.14], [5.2, 0.26, 3.07], [8.1, 7.79, 0.17], [9.19, 2.79, 9.24], [6.25, 7.73, 8.2], [7.74, 10.24, 1.91], [4.45, 1.97, 6.59], [4.83, 8.24, 4.13], [4.25, 3.67, 0.36], [5.03, 6.33, 0.44], [6.43, 2.84, 8.62], [9.23, 2.01, 1.67], [3.05, 6.95, 6.62], [0.41, 7.36, 8.49], [3.44, 8.21, 9.67], [0.73, 5.4, 6.39], [8.83, 3.11, 5.93], [0.72, 6.54, 0.48], [0.75, 2.71, 4.29], [5.27, 0.59, 10.28], [1.33, 3.93, 1.93]], "N": [[8.61, 3.29, 0.5], [1.49, 0.9, 4.22], [9.94, 7.91, 0.03], [4.89, 3.28, 7.8], [6.1, 9.61, 4.33], [2.03, 4.01, 3.59], [9.4, 0.22, 1.17], [5.71, 9.02, 7.04], [3.66, 9.57, 3.02], [8.15, 3.53, 7.83], [7.06, 6.08, 0.82], [6.71, 4.06, 2.57], [1.39, 9.14, 1.93], [5.68, 6.79, 3.23], [6.52, 1.02, 9.03], [0.61, 2.54, 9.1], [7.61, 8.46, 1.78]], "O": [[8.23, 5.18, 5.8], [9.74, 1.67, 5.26], [1.15, 10.29, 9.9], [0.02, 2.9, 2.6], [7.84, 1.52, 2.73], [3.71, 8.26, 5.55], [0.15, 3.82, 5.75], [8.36, 6.33, 3.32], [8.34, 7.67, 5.67], [4.46, 4.96, 1.67], [0.89, 5.71, 2.01], [0.95, 0.42, 6.95], [2.45, 5.49, 5.49], [3.81, 9.93, 10.09], [6.02, 1.25, 6.19], [4.68, 4.58, 4.37], [4.07, 1.94, 0.0], [10.07, 9.44, 5.14], [9.86, 8.64, 7.73], [5.33, 1.93, 3.49], [5.15, 7.57, 9.54], [7.21, 6.27, 8.11], [2.7, 7.13, 3.4], [4.25, 5.14, 9.68], [0.07, 6.24, 4.8], [0.42, 5.13, 9.88], [1.39, 6.89, 7.1], [3.68, 7.54, 1.03], [3.21, 8.4, 7.9], [2.32, 3.76, 0.44], [3.22, 2.84, 5.69], [2.27, 1.27, 1.76], [3.63, 0.43, 6.86], [9.78, 5.81, 7.67], [6.1, 3.6, 10.32], [7.48, 2.96, 4.88], [1.85, 7.32, 9.71], [7.52, 8.84, 9.13], [4.36, 5.99, 7.23], [5.99, 0.21, 1.44], [9.08, 0.88, 8.71], [2.37, 4.42, 8.15], [7.97, 10.04, 6.75]], "Si": [[1.43, 3.95, 9.41], [7.71, 10.39, 8.52], [4.04, 4.68, 8.1], [8.84, 6.36, 4.83], [3.2, 4.12, 4.79], [6.81, 2.61, 3.5], [5.39, 5.1, 3.03], [0.44, 0.45, 5.44], [8.26, 5.25, 7.49], [6.39, 10.12, 5.9], [7.27, 4.25, 0.93], [0.16, 9.46, 0.71], [2.84, 8.24, 2.24], [7.17, 7.01, 2.4], [9.16, 8.88, 6.34], [4.05, 9.31, 6.88], [2.11, 0.12, 2.88]]}}, "density": {"method": "The volume that VASP's r²SCAN+rVV10 gave after the learned potential's quench.", "known_error": "It was 4% from the measured density (root mean square) in 45 oxide glasses and dense films.", "g_per_cm3": 2.99}, "thermal_conductivity": {"method": "Calculated by the harmonic theory of Allen and Feldman, in r²SCAN+rVV10 without spin, by our plane-wave PAW DFT code. That relaxed the cell's atoms again at its volume, to 0.003 eV/Å, and found its force constants by perturbation theory, at 500 eV and Γ. They were interpolated to 4×4×4 wavevectors, with the long-ranged forces of the Born charges. A mode's diffusivity sums its couplings to the others by the heat flux, and we gave that sum's delta function a Gaussian's standard deviation of 1.6 meV, which is four spacings of the lower half of the modes. The modes have Bose–Einstein statistics, and the structure is frozen at every temperature. Anharmonicity, the long free paths of sound waves, any electrons' heat and a film's interfaces are left out.", "known_error": "It usually reads low, and it failed its check on films. For about 55 bulk oxide glasses at room temperature, it gave a median 0.8 of the measured value, and 0.65 to 1.1 for eight in ten. About a quarter of those were measured as diffusivities, which we multiplied by our own heat capacities. For 19 oxide and nitride films the median was 0.8 too, but that range was 0.5 to 1.6, and it predicted the changes between one laboratory's films no better than assuming none. In–Zn and In–Ga–Zn oxides read 0.45 to 0.75, and no oxide of Hf or Zr could be checked. Other temperatures are nearly unchecked, and the cold values can be much lower still, as Si₃N₄'s was at 100 K.", "at_300_k_w_per_m_k": 1.31, "along_x_y_and_z_at_300_k_w_per_m_k": [1.28, 1.43, 1.21], "by_temperature_w_per_m_k": {"100 K": 0.502, "150 K": 0.796, "200 K": 1.02, "250 K": 1.19, "300 K": 1.31, "400 K": 1.47, "500 K": 1.57, "600 K": 1.63}}, "dielectric_response": {"method": "Perturbation theory in r²SCAN+rVV10 by our DFT code, on a shifted 2×2×2 mesh, with the ions' part from the harmonic modes at Γ. One soft mode can dominate that part in a cell.", "known_error": "These weren't themselves checked against measurements. In 356 oxide cells both constants were a median 2% above those of a method in VASP, whose static constant erred by about 25% against measured oxides. That one was 1.6 to 1.8 times too high for five of nine films with much La or Zr, and only 0.4 to 0.6 of the four highest measured constants, those of Nb₂O₅, SrTa₂O₆, LaLuO₃ and a bismuth borate.", "electronic_dielectric_constant": 3.1, "static_dielectric_constant": 7.62, "mean_born_charges_e": {"Al": 2.82, "N": -2.22, "O": -1.88, "Si": 3.15}}, "run_times": ["r²SCAN+rVV10 relaxation, perturbation theory with a field and Allen–Feldman sums in our DFT code (100 atoms): 353 s on 16 vCPUs (AMD EPYC)."]}